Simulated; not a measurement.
{"formula": "CaZn2WN4", "space_group": "Pmn2_1", "property": "phonon spectrum", "method": {"name": "harmonic phonons by finite displacements in r²SCAN", "program": "The DFT code for the forces and phonopy 4.13 for the interpolation, with our own scripts for the force constants and sums", "known_error": "In our tests of r²SCAN on insulators without moments, the highest optical frequency at Γ, without any longitudinal shift, was typically 1.3% from the measured one (91 crystals) and the entropy at 298 K 1.2% (62), with nine in ten within about 6 and 4%, but one soft polar mode was 30% too low."}, "notes": ["The force constants are from frozen waves at 8 distinct wavevectors, on a superlattice that is at least 10 Å across.", "The LO–TO splitting is from Born charges and ε∞ found by perturbation theory with r²SCAN.", "The optical frequencies at Γ are without the shift of the longitudinal modes.", "The sums over the modes are given whether or not the crystal survives to each temperature, and leave out anharmonicity and thermal expansion.", "An instability between the calculated wavevectors could be missed, as could a weak one to a uniform strain.", "The Debye temperature is that of a Debye spectrum with the same mean frequency, and can lie far from the usual one, which rests on the sound waves.", "The dispersion's lines are in the reciprocal axes of the conventional cell, and run from Γ up to the wave that doubles the primitive cell. A point with * is interpolated, which is least sure for the lowest branches, and can make a real mode imaginary. At ζ = 0 the longitudinal modes have their shift for that direction.", "Wavevectors q are in the reciprocal axes of the conventional cell.", "The values leave out spin–orbit coupling.", "The remaining notes are on the crystal's structure and ground state.", "The gap in r²SCAN is typically 20 to 30% too narrow, by our tests."], "values": {"has_imaginary_modes": false, "highest_frequency_cm-1": 914, "optical_frequencies_at_gamma_cm-1": [105, 108, 116, 125, 136, 138, 142, 150, 162, 165, 175, 177, 179, 193, 203, 203, 209, 229, 239, 245, 256, 331, 334, 373, 402, 405, 410, 416, 430, 463, 470, 474, 476, 490, 501, 501, 507, 699, 722, 742, 743, 766, 799, 911, 911], "highest_longitudinal_frequency_at_gamma_cm-1": 914, "frequencies_at_zone_boundary_cm-1": {"q = (1/2, 1/2, 0)": [64, 64, 91, 91, 109, 109, 124, 124, 148, 148, 153, 153, 170, 170, 183, 183, 195, 195, 218, 218, 219, 219, 253, 253, 340, 340, 368, 368, 409, 409, 432, 432, 462, 462, 478, 478, 492, 492, 532, 532, 721, 721, 746, 746, 827, 827, 910, 910], "q = (0, 0, 1/2)": [67, 67, 82, 82, 97, 97, 126, 126, 128, 128, 140, 140, 160, 160, 171, 171, 183, 183, 220, 220, 240, 240, 262, 262, 340, 340, 385, 385, 410, 410, 426, 426, 452, 452, 477, 477, 491, 491, 531, 531, 719, 719, 775, 775, 804, 804, 913, 913], "q = (0, 1/2, 0)": [70, 71, 78, 78, 83, 109, 129, 129, 138, 148, 149, 150, 158, 160, 174, 175, 185, 202, 214, 219, 226, 234, 245, 260, 329, 353, 355, 383, 413, 414, 426, 427, 451, 469, 483, 485, 496, 507, 516, 524, 724, 724, 752, 760, 796, 830, 910, 912], "q = (1/2, 0, 0)": [70, 70, 73, 73, 116, 116, 136, 136, 147, 147, 155, 155, 175, 175, 176, 176, 200, 200, 220, 220, 228, 228, 247, 247, 332, 332, 399, 399, 407, 407, 419, 419, 470, 470, 475, 475, 497, 497, 510, 510, 716, 716, 737, 737, 838, 838, 912, 912], "q = (1/2, 0, 1/2)": [73, 73, 88, 88, 107, 107, 123, 123, 132, 132, 145, 145, 168, 168, 173, 173, 193, 193, 215, 215, 235, 235, 258, 258, 335, 335, 391, 391, 401, 401, 429, 429, 459, 459, 476, 476, 482, 482, 540, 540, 715, 715, 767, 767, 816, 816, 913, 913], "q = (1/2, 1/2, 1/2)": [84, 84, 100, 100, 123, 123, 124, 124, 130, 130, 136, 136, 142, 142, 170, 170, 196, 196, 208, 208, 224, 224, 271, 271, 332, 332, 376, 376, 396, 396, 436, 436, 453, 453, 474, 474, 500, 500, 527, 527, 735, 735, 785, 785, 805, 805, 912, 912], "q = (0, 1/2, 1/2)": [86, 86, 105, 105, 110, 110, 122, 122, 126, 126, 140, 140, 143, 143, 145, 145, 193, 193, 208, 208, 231, 231, 266, 266, 340, 340, 369, 369, 397, 397, 432, 432, 463, 463, 470, 470, 497, 497, 540, 540, 733, 733, 778, 778, 806, 806, 912, 912]}, "dispersion_cm-1": {"(ζ, 0, 0)": {"ζ = 0": [0, 0, 0, 105, 108, 116, 125, 137, 138, 142, 150, 165, 171, 175, 177, 179, 193, 203, 203, 209, 229, 239, 245, 273, 331, 334, 373, 402, 405, 410, 416, 450, 463, 470, 474, 480, 490, 501, 507, 508, 699, 722, 742, 766, 799, 857, 911, 911], "ζ = 1/4*": [36, 36, 67, 100, 105, 121, 126, 128, 146, 152, 155, 162, 168, 174, 176, 181, 192, 203, 211, 212, 227, 238, 242, 266, 331, 334, 384, 400, 402, 411, 417, 436, 470, 471, 474, 475, 493, 500, 508, 510, 703, 726, 734, 753, 816, 852, 911, 912], "ζ = 1/2": [70, 70, 73, 73, 116, 116, 136, 136, 147, 147, 155, 155, 175, 175, 176, 176, 200, 200, 220, 220, 228, 228, 247, 247, 332, 332, 399, 399, 407, 407, 419, 419, 470, 470, 475, 475, 497, 497, 510, 510, 716, 716, 737, 737, 838, 838, 912, 912]}, "(0, ζ, 0)": {"ζ = 0": [0, 0, 0, 105, 108, 116, 126, 136, 138, 142, 151, 162, 165, 175, 179, 188, 193, 203, 208, 219, 229, 239, 249, 256, 331, 334, 373, 402, 410, 415, 416, 430, 463, 470, 476, 490, 501, 501, 502, 529, 699, 722, 743, 763, 799, 832, 911, 914], "ζ = 1/4*": [37, 44, 69, 98, 113, 113, 116, 126, 133, 144, 150, 157, 159, 164, 176, 181, 193, 205, 212, 222, 225, 242, 243, 258, 329, 346, 364, 395, 406, 415, 416, 442, 449, 466, 484, 486, 500, 503, 515, 522, 712, 723, 747, 761, 798, 830, 911, 913], "ζ = 1/2": [70, 71, 78, 78, 83, 109, 129, 129, 138, 148, 149, 150, 158, 160, 174, 175, 185, 202, 214, 219, 226, 234, 245, 260, 329, 353, 355, 383, 413, 414, 426, 427, 451, 469, 483, 485, 496, 507, 516, 524, 724, 724, 752, 760, 796, 830, 910, 912]}, "(0, 0, ζ)": {"ζ = 0": [0, 0, 0, 105, 108, 116, 125, 136, 138, 142, 150, 162, 165, 175, 177, 179, 197, 203, 209, 219, 239, 241, 245, 256, 331, 336, 373, 405, 410, 416, 416, 430, 470, 474, 476, 483, 496, 501, 501, 507, 700, 742, 743, 766, 799, 833, 911, 912], "ζ = 1/4*": [36, 47, 84, 96, 103, 104, 118, 126, 131, 137, 138, 156, 162, 164, 166, 173, 192, 200, 219, 224, 235, 242, 250, 261, 335, 339, 375, 403, 411, 416, 423, 426, 450, 461, 477, 481, 494, 496, 516, 524, 705, 735, 753, 778, 793, 825, 913, 913], "ζ = 1/2": [67, 67, 82, 82, 97, 97, 126, 126, 128, 128, 140, 140, 160, 160, 171, 171, 183, 183, 220, 220, 240, 240, 262, 262, 340, 340, 385, 385, 410, 410, 426, 426, 452, 452, 477, 477, 491, 491, 531, 531, 719, 719, 775, 775, 804, 804, 913, 913]}}, "density_of_states": {"bin_width_cm-1": 50, "percent_of_modes": [1, 7, 16, 13, 10, 3, 4, 4, 8, 12, 5, 0, 0, 0, 5, 4, 4, 0, 4]}, "mean_frequency_cm-1": 359, "mean_frequency_by_element_cm-1": {"Ca": 215, "Zn": 169, "W": 198, "N": 531}, "debye_temperature_of_the_mean_frequency_K": 689, "widest_gap_cm-1": 157, "branch_groups": [{"branches": 24, "range_cm-1": [0, 273], "kinetic_energy_percent": {"Zn": 48, "W": 22, "Ca": 22}}, {"branches": 16, "range_cm-1": [329, 542], "kinetic_energy_percent": {"N": 91}}, {"branches": 6, "range_cm-1": [699, 857], "kinetic_energy_percent": {"N": 92}}, {"branches": 2, "range_cm-1": [910, 914], "kinetic_energy_percent": {"N": 99}}], "zero_point_energy_meV_per_atom": 66.8, "vibrational_free_energy_meV_per_atom": {"50 K": 67, "100 K": 65, "200 K": 54, "298 K": 36, "600 K": -55, "1000 K": -231}, "vibrational_entropy_J_per_K_mol_atoms": {"50 K": 1.6, "100 K": 5.8, "200 K": 14.2, "298 K": 21.1, "600 K": 36.0, "1000 K": 48.1}, "isochoric_heat_capacity_J_per_K_mol_atoms": {"50 K": 3.6, "100 K": 8.9, "200 K": 15.4, "298 K": 19.0, "600 K": 23.0, "1000 K": 24.2}, "isochoric_specific_heat_at_298_K_J_per_g_K": 0.37, "mean_on_site_force_constant_N_per_m": {"Ca": 131, "Zn": 132, "W": 790, "N": 269}, "rms_displacement_along_one_axis_at_298_K_Å": {"Ca": 0.095, "Zn": 0.083, "W": 0.062, "N": 0.084}, "rms_displacement_along_one_axis_at_0_K_Å": {"Ca": 0.05, "Zn": 0.042, "W": 0.027, "N": 0.055}, "rms_displacement_by_axis_at_298_K_Å": {"Ca": {"a": 0.076, "b": 0.104, "c": 0.104}, "Zn": {"a": 0.084, "b": 0.083, "c": 0.083}, "W": {"a": 0.058, "b": 0.064, "c": 0.065}, "N": {"a": 0.079, "b": 0.086, "c": 0.087}}}, "structure": {"cell": {"a": 7.142, "b": 5.632, "c": 5.36}, "sites": [["Ca", "2a", 0, 0.1861, 0], ["Zn", "4b", 0.2472, 0.3262, 0.4836], ["W", "2a", 0, 0.8096, 0.4788], ["N", "2a", 0, 0.1388, 0.5475], ["N", "2a", 0, 0.7783, 0.1318], ["N", "4b", 0.2107, 0.6621, 0.6099]], "relaxed_in": "r²SCAN", "starting_structure": "a calculated one from the Alexandria database"}, "ground_state": {"method": "r²SCAN", "program": "dft", "energy_above_hull_meV_per_atom": 4, "magnetic_order": "none"}, "notes_on_the_results": {"notes": ["The zone's boundary is listed only where a wave doubles the cell. The softest mode there has 39% of its kinetic energy on W, 24% on Ca, 23% on Zn and 14% on N."]}, "run_times": {"this_property": ["r²SCAN single point (16 atoms, 96 k-points): 27 s on 4 vCPUs (AMD EPYC).", "r²SCAN single point, 118 runs: from 8 s (16 atoms, 96 k-points) to 25 s (32 atoms, 48 k-points) on 16 vCPUs (AMD EPYC), summing to 35 min.", "r²SCAN DFPT permittivity and Born charges with their ground state (16 atoms, 48 k-points, further k-points of its own for the field's response): 19 s on 16 vCPUs (AMD EPYC).", "phonopy, phonon spectrum and thermal properties from given force constants (16 atoms): 4 s on 4 vCPUs (AMD EPYC).", "phonopy, phonon density of states from given force constants (16 atoms): 2 s on 4 vCPUs (AMD EPYC).", "phonopy, phonon dispersion from given force constants (16 atoms): 2 s on 4 vCPUs (AMD EPYC).", "Together these used 9.4 vCPU-hours."]}}